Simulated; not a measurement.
{"material": "amorphous SiO₂/largely crystalline HfO₂ with an oxide layer of 75% Y and 25% Ta", "family": "dipole layers between amorphous silica and largely crystalline hafnia", "design": {"dopant": "Y", "codopant": "Ta", "share": 25}, "added_cations_1e14_per_cm2": {"Ta": 1.81, "Y": 5.44}, "method": "Learned potentials made this structure. NEP89 quenched the two films, and PET-MAD relaxed them, and then, with every mass set to 25 u, melted the middle of the stack at 5000 K, held it at 3200 K for 4.5 ps, cooled it to 1400 K in 9 ps and then to 100 K, and relaxed it. r²SCAN at 500 eV (PAW, Γ point, dipole correction) then relaxed it for up to 12 steps, towards 0.12 eV/Å. Atoms tagged 0 stayed where the potentials put them, and those tagged 2 moved as one body. The undoped stacks' and crystalline oxides' values were calculated beforehand in the DFT code, with the same PAW files. A threshold shift is the vacuum step of a blank, which is the same stack with a layer of HfO₂, less this stack's.", "check_against_measurements": "This method missed its check: for six elements, differences between mean shifts were 0.32 V off, where 0.25 was allowed and predicting no change gives 0.44. That supports a large change's direction, and not its size. The other quantities are unchecked. Measured with Y alone, in other stacks: −0.14 V for 0.1 nm of its oxide, and −0.22 V for 0.7 nm (Zheng et al., IEEE Transactions on Electron Devices, 2022).", "limits": "There is no silicon channel, gate metal or fixed charge, and the layer was put at the interface by hand. The potentials have no explicit long-range electrostatics. PET-MAD's energies favour large dipoles more than r²SCAN's do, so it probably exaggerates differences between layers. The slab's free faces can set its gap. The melt's height is fixed by an assumed volume for each oxide, which the added thickness mostly repeats.", "note": "This is one small glass. Its step scatters from glass to glass by 0.6 to 1.2 V, depending on the layer, so only the mean of many is a prediction. A state's shares are as the DFT code divides it among the atoms, and another division would give other shares.", "zero_of_the_shifts": "The blank only adds HfO₂ to HfO₂, which should shift nothing, yet its vacuum step lies 0.26 ± 0.05 V from that of the stack with no layer, for an unknown cause. So the zero of these shifts is unsure by about that much, and those from the blank were mostly more negative than the measured ones. This layer's mean shift is negative from the blank and positive from the stack with no layer, so the calculation doesn't show which way it moves a threshold.", "threshold_shift_of_all_cells_V": {"mean": -0.205, "standard_error": 0.072, "cells": 128, "mean_from_the_stack_with_no_layer": 0.06}, "r2SCAN": {"vacuum_step_hafnia_less_silica_eV": -1.369, "slab_gap_eV": 4.058, "highest_filled_state_shares": {"O": 0.95, "Si": 0.01, "Hf": 0.01, "Y": 0.02, "Ta": 0.0}, "lowest_empty_state_shares": {"O": 0.39, "Si": 0.0, "Hf": 0.61, "Y": 0.0, "Ta": 0.0}, "threshold_shift_V": -0.326, "largest_force_left_eV_per_angstrom": 0.09, "dopants": {"Ta": {"effective_coordination_number": 4.75, "oxygen_bond_angstrom": 1.912, "share_of_its_oxygens_on_Si": 0.4, "share_of_its_oxygens_on_Hf": 0.5}, "Y": {"effective_coordination_number": 5.55, "oxygen_bond_angstrom": 2.261, "share_of_its_oxygens_on_Si": 0.29, "share_of_its_oxygens_on_Hf": 0.71}}, "Si_O_Si_bridges": 42, "oxygens_on_one_Si": 12, "O_O_bonds": 0}, "structure_from_the_learned_potentials": {"cell_angstrom": [10.5, 10.5, 29.0], "elements": "O O O O O Si Si O O O O O O O Si O O Si O O O Si Si Si Si O O Si O O O Si O Si O O O O O O O Si O O O Si O Si O O Si Si O O Si O Si O O Si Si O O O Si O Si O O Si O Si O O O O Hf Hf O Hf Hf O O O O O O O O Hf O O Hf Hf O Hf O Hf Hf O O O Hf O Hf Hf O Hf O Hf O O O O Hf O Hf Hf O Hf O Hf O Hf O O O O O O O O O O O O O O O Hf Hf Hf O O O O O Y O Ta O Ta O Y O Y Y Y O O Y O O O O O", "tags": "0001000011000001111000010111010011111001001001101011111011010011100111102112122122111112222121222111112112221121221212221112111222121122212121121111111111111111111111", "positions_angstrom": [[8.595, 2.858, 5.18], [7.49, 2.323, 7.49], [4.572, 2.184, 7.775], [0.528, 6.534, 12.374], [8.938, 7.068, 8.432], [7.246, 3.088, 6.081], [4.482, 1.883, 6.185], [7.182, 4.684, 6.364], [7.601, 3.511, 11.765], [3.797, 0.015, 12.215], [0.291, 10.341, 7.845], [3.583, 8.041, 5.728], [9.866, 8.601, 6.138], [5.073, 6.066, 6.292], [10.054, 2.414, 5.782], [10.206, 4.239, 11.563], [2.341, 4.584, 11.939], [4.386, 3.055, 9.186], [2.678, 2.419, 13.396], [5.875, 2.416, 5.501], [7.478, 7.368, 6.33], [3.532, 6.531, 6.332], [8.811, 2.454, 8.412], [4.122, 8.896, 12.298], [6.568, 6.095, 6.867], [8.83, 3.705, 9.38], [3.694, 2.106, 10.35], [6.091, 3.058, 11.399], [2.935, 6.519, 7.853], [3.671, 4.511, 9.36], [10.207, 0.818, 5.444], [3.209, 9.513, 6.316], [4.914, 3.723, 12.283], [0.681, 10.215, 11.142], [4.661, 10.351, 9.752], [4.378, 9.551, 16.271], [8.94, 1.133, 9.305], [2.65, 5.409, 5.519], [6.499, 6.269, 8.488], [5.887, 3.313, 9.802], [4.184, 0.282, 5.94], [2.167, 3.931, 6.06], [1.252, 5.689, 9.883], [8.343, 9.506, 7.957], [10.048, 2.59, 7.392], [7.708, 6.766, 9.496], [5.934, 1.422, 11.637], [9.527, 10.202, 8.854], [8.31, 5.783, 10.619], [0.786, 3.398, 5.356], [3.374, 3.758, 12.895], [4.506, 0.858, 11.019], [1.976, 10.068, 10.145], [3.684, 8.286, 10.798], [0.979, 5.252, 11.46], [2.064, 4.099, 7.694], [3.331, 9.411, 9.561], [3.458, 8.284, 13.629], [1.741, 9.798, 5.72], [8.744, 4.258, 10.875], [8.673, 8.107, 7.162], [3.147, 9.31, 7.918], [9.0, 6.906, 14.507], [5.801, 8.973, 12.508], [7.062, 7.925, 12.135], [3.262, 2.797, 5.655], [2.335, 5.307, 8.765], [7.15, 7.934, 10.487], [6.751, 6.563, 12.875], [8.885, 2.531, 15.449], [0.718, 9.304, 12.509], [0.245, 10.005, 6.254], [4.057, 2.734, 23.753], [10.466, 2.718, 20.168], [5.377, 1.319, 14.855], [1.616, 2.733, 23.814], [9.147, 1.134, 19.674], [2.765, 4.482, 23.388], [9.265, 7.982, 21.799], [2.748, 8.602, 15.514], [0.177, 6.232, 22.289], [9.306, 9.737, 23.75], [7.412, 0.559, 18.796], [2.918, 4.765, 17.868], [2.515, 9.744, 20.048], [5.228, 2.568, 20.131], [7.865, 2.499, 16.769], [9.305, 2.737, 23.752], [6.864, 2.734, 23.807], [2.764, 0.982, 23.387], [6.545, 0.985, 21.988], [7.564, 8.351, 18.514], [8.011, 4.484, 23.381], [3.955, 4.473, 19.654], [1.616, 9.731, 23.812], [0.178, 2.734, 22.283], [9.268, 0.991, 21.796], [6.398, 6.27, 18.206], [3.78, 1.039, 19.636], [10.28, 8.101, 18.098], [2.731, 6.33, 19.801], [10.454, 6.293, 20.152], [2.764, 7.981, 23.389], [5.058, 1.118, 17.826], [3.834, 1.074, 15.98], [5.426, 6.235, 22.279], [6.541, 4.485, 21.99], [8.012, 7.983, 23.381], [5.081, 7.822, 18.072], [6.591, 2.478, 18.305], [4.017, 0.985, 21.802], [2.356, 8.398, 17.743], [6.865, 6.235, 23.805], [4.058, 9.737, 23.759], [9.069, 7.795, 19.724], [4.016, 7.988, 21.802], [3.819, 8.017, 19.682], [8.014, 0.985, 23.379], [1.293, 0.983, 21.998], [0.18, 9.732, 22.283], [7.996, 5.984, 19.5], [9.409, 4.48, 19.679], [7.745, 6.337, 16.739], [5.427, 2.734, 22.28], [8.388, 3.805, 14.607], [0.032, 4.558, 18.056], [5.652, 4.346, 18.387], [1.291, 4.485, 22.002], [1.618, 6.232, 23.82], [4.06, 6.235, 23.756], [10.122, 9.712, 20.134], [6.865, 9.735, 23.807], [5.111, 9.769, 19.923], [10.397, 0.88, 18.151], [9.262, 4.49, 21.797], [4.013, 4.488, 21.799], [9.306, 6.234, 23.761], [2.75, 2.806, 19.598], [1.293, 7.979, 22.0], [6.069, 9.653, 17.787], [5.426, 9.735, 22.284], [1.168, 9.812, 18.586], [2.22, 0.067, 15.168], [6.542, 7.985, 21.99], [7.18, 9.527, 16.061], [0.46, 1.175, 11.718], [9.994, 9.516, 10.227], [1.284, 2.725, 17.71], [8.413, 8.714, 12.759], [10.178, 7.887, 13.383], [5.328, 5.58, 16.167], [3.599, 4.951, 16.005], [0.483, 8.431, 15.015], [1.361, 6.349, 18.124], [0.023, 2.534, 15.73], [7.234, 5.528, 14.716], [0.862, 1.339, 13.846], [6.905, 0.124, 14.123], [8.772, 1.163, 14.5], [3.631, 4.751, 14.151], [8.847, 8.127, 16.378], [3.113, 2.989, 16.193], [5.235, 6.294, 20.141], [2.468, 6.488, 15.954], [2.513, 0.76, 17.932], [8.041, 2.96, 19.579]]}, "structure_after_r2SCAN": {"cell_angstrom": [10.5, 10.5, 29.0], "elements": "O O O O O Si Si O O O O O O O Si O O Si O O O Si Si Si Si O O Si O O O Si O Si O O O O O O O Si O O O Si O Si O O Si Si O O Si O Si O O Si Si O O O Si O Si O O Si O Si O O O O Hf Hf O Hf Hf O O O O O O O O Hf O O Hf Hf O Hf O Hf Hf O O O Hf O Hf Hf O Hf O Hf O O O O Hf O Hf Hf O Hf O Hf O Hf O O O O O O O O O O O O O O O Hf Hf Hf O O O O O Y O Ta O Ta O Y O Y Y Y O O Y O O O O O", "tags": "0001000011000001111000010111010011111001001001101011111011010011100111102112122122111112222121222111112112221121221212221112111222121122212121121111111111111111111111", "positions_angstrom": [[8.595, 2.858, 5.18], [7.49, 2.323, 7.49], [4.572, 2.184, 7.775], [0.79, 6.552, 12.309], [8.938, 7.068, 8.432], [7.246, 3.088, 6.081], [4.482, 1.883, 6.185], [7.182, 4.684, 6.364], [7.61, 3.535, 11.734], [3.884, 0.02, 12.118], [0.291, 10.341, 7.845], [3.583, 8.041, 5.728], [9.866, 8.601, 6.138], [5.073, 6.066, 6.292], [10.054, 2.414, 5.782], [10.182, 4.3, 11.568], [2.266, 4.268, 11.828], [4.402, 3.083, 9.158], [2.955, 2.304, 13.498], [5.875, 2.416, 5.501], [7.478, 7.368, 6.33], [3.532, 6.531, 6.332], [8.811, 2.454, 8.412], [4.268, 8.914, 12.178], [6.568, 6.095, 6.867], [8.841, 3.716, 9.367], [3.748, 2.115, 10.326], [6.121, 3.081, 11.328], [2.935, 6.519, 7.853], [3.683, 4.528, 9.349], [10.207, 0.818, 5.444], [3.209, 9.513, 6.316], [4.951, 3.727, 12.226], [0.772, 10.296, 11.032], [4.745, 10.375, 9.659], [4.568, 9.784, 15.909], [8.931, 1.13, 9.306], [2.65, 5.409, 5.519], [6.499, 6.269, 8.488], [5.911, 3.361, 9.743], [4.184, 0.282, 5.94], [2.167, 3.931, 6.06], [1.258, 5.672, 9.876], [8.343, 9.506, 7.957], [10.048, 2.59, 7.392], [7.707, 6.781, 9.473], [6.022, 1.437, 11.525], [9.527, 10.202, 8.854], [8.289, 5.803, 10.601], [0.786, 3.398, 5.356], [3.417, 3.694, 12.828], [4.591, 0.864, 10.929], [2.07, 10.07, 10.092], [3.82, 8.287, 10.699], [1.024, 5.193, 11.437], [2.064, 4.099, 7.694], [3.419, 9.418, 9.516], [3.617, 8.262, 13.475], [1.741, 9.798, 5.72], [8.748, 4.29, 10.853], [8.673, 8.107, 7.162], [3.147, 9.31, 7.918], [9.14, 6.932, 14.225], [5.933, 9.093, 12.379], [7.18, 8.034, 12.035], [3.262, 2.797, 5.655], [2.335, 5.307, 8.765], [7.228, 8.023, 10.392], [6.807, 6.676, 12.743], [9.128, 2.705, 15.124], [0.815, 9.487, 12.456], [0.245, 10.005, 6.254], [4.227, 2.939, 23.35], [10.627, 2.928, 19.755], [5.619, 1.535, 14.524], [1.786, 2.938, 23.411], [9.29, 1.345, 19.277], [2.935, 4.688, 22.985], [9.435, 8.187, 21.396], [2.957, 8.745, 15.323], [0.347, 6.437, 21.886], [9.476, 9.942, 23.347], [7.561, 0.771, 18.393], [2.988, 4.942, 17.57], [2.664, 9.968, 19.703], [5.408, 2.768, 19.729], [8.034, 2.718, 16.375], [9.475, 2.942, 23.349], [7.034, 2.94, 23.404], [2.934, 1.187, 22.984], [6.715, 1.19, 21.586], [7.714, 8.54, 18.135], [8.181, 4.689, 22.978], [4.108, 4.662, 19.28], [1.786, 9.936, 23.409], [0.348, 2.939, 21.88], [9.438, 1.196, 21.393], [6.541, 6.475, 17.881], [3.953, 1.232, 19.234], [10.441, 8.307, 17.733], [2.9, 6.531, 19.459], [10.611, 6.493, 19.756], [2.934, 8.186, 22.986], [5.207, 1.322, 17.418], [3.957, 1.302, 15.474], [5.597, 6.44, 21.876], [6.711, 4.69, 21.587], [8.182, 8.188, 22.978], [5.232, 8.017, 17.674], [6.724, 2.674, 17.892], [4.187, 1.19, 21.399], [2.567, 8.579, 17.493], [7.035, 6.44, 23.402], [4.228, 9.942, 23.356], [9.228, 8.001, 19.345], [4.186, 8.194, 21.399], [3.953, 8.228, 19.282], [8.184, 1.19, 22.976], [1.463, 1.188, 21.595], [0.35, 9.937, 21.88], [8.146, 6.199, 19.156], [9.537, 4.68, 19.283], [7.907, 6.443, 16.439], [5.597, 2.939, 21.877], [8.73, 3.971, 14.244], [0.151, 4.756, 17.666], [5.768, 4.546, 17.975], [1.461, 4.69, 21.599], [1.788, 6.437, 23.417], [4.23, 6.44, 23.353], [10.282, 9.921, 19.749], [7.036, 9.94, 23.404], [5.271, 9.966, 19.51], [10.54, 1.08, 17.777], [9.432, 4.695, 21.394], [4.184, 4.693, 21.396], [9.476, 6.439, 23.358], [2.921, 2.991, 19.272], [1.463, 8.184, 21.598], [6.214, 9.868, 17.397], [5.596, 9.94, 21.881], [1.326, 10.03, 18.232], [2.301, 0.111, 14.937], [6.713, 8.19, 21.587], [7.356, 9.708, 15.704], [0.581, 1.296, 11.506], [10.06, 9.53, 10.207], [1.459, 2.93, 17.424], [8.538, 8.811, 12.62], [10.341, 7.93, 13.211], [5.459, 5.781, 15.77], [3.739, 5.136, 15.743], [0.56, 8.499, 14.843], [1.48, 6.536, 17.801], [0.251, 2.663, 15.444], [7.398, 5.553, 14.472], [0.904, 1.3, 13.651], [7.118, 0.306, 13.794], [9.016, 1.313, 14.198], [3.524, 4.88, 13.911], [8.961, 8.265, 16.056], [3.409, 3.18, 16.002], [5.403, 6.489, 19.749], [2.605, 6.673, 15.721], [2.662, 0.956, 17.574], [8.188, 3.165, 19.154]]}, "run_times": ["melt and quench of 2 cells with the learned potential PET-MAD, 64 runs (166 atoms): 3,038 to 5,411 s each on 4 vCPUs (AMD EPYC).", "r²SCAN relaxation, 128 runs (166 atoms): 117 to 782 s each on 16 vCPUs (AMD EPYC, Intel Xeon).", "HSE06 single point, 4 runs (166 atoms): 373 to 841 s each on 16 vCPUs (AMD EPYC, Intel Xeon)."]}